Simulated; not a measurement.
{"formula": "CrRuSb6", "space_group": "C2/m", "property": "band gap", "method": {"name": "HSE06, without phonons or spin–orbit coupling", "program": "dft", "known_error": "In our tests HSE06 closed several narrow gaps, of up to 0.3 eV, and an optical one of 0.75 eV. A zero can also be false where the real crystal has a lower symmetry."}, "notes": ["The run keeps the crystal's symmetry, so it could miss a gap that needs orbitals or charges to order.", "The remaining notes are on the crystal's structure and ground state.", "r²SCAN puts the magnetic metals Cr, Fe and Co too low in energy beside many of their compounds, so one that has been made can seem unstable, most of all where that element is among its competing phases.", "r²SCAN+rVV10 can give a metal moments that are too large, or that the real one lacks, and can choose the wrong order."], "values": {"band_gap_eV": 0.0}, "structure": {"cell": {"a": 13.214, "b": 9.335, "c": 9.416, "beta": 134.37}, "sites": [["Cr", "4e", 0.25, 0.25, 0], ["Ru", "4f", 0.25, 0.25, 0.5], ["Sb", "4i", 0.1525, 0, 0.4868], ["Sb", "4i", 0.1519, 0, 0.7978], ["Sb", "8j", 0.0084, 0.3435, 0.1619], ["Sb", "8j", 0.1548, 0.3453, 0.6489]], "relaxed_in": "r²SCAN+rVV10", "starting_structure": "a calculated one from the Alexandria database"}, "ground_state": {"method": "r²SCAN+rVV10", "program": "dft", "energy_above_hull_meV_per_atom": 55, "band_gap_eV": 0.0, "band_gap_with_spin_orbit_eV": 0.0, "magnetic_order": "ferromagnetic"}, "notes_on_the_results": {"notes": ["Neither spin has a gap at the Fermi level in HSE06."]}, "run_times": {"this_property": ["HSE06 single point with band energies (16 atoms, 32 k-points, bands at 8 k-points, spin-polarised): 4.0 min on 16 vCPUs (Intel Xeon).", "HSE06 single point (16 atoms, 32 k-points, spin-polarised): 2.4 min on 16 vCPUs (Intel Xeon).", "Together these used 1.7 vCPU-hours."]}}